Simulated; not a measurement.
{"formula": "MnCo4Ni4", "space_group": "I4/mmm", "property": "magnetic moments under pressure", "method": {"name": "r²SCAN, from cells of slightly less and more volume with the shape and atoms relaxed, at 0 K", "program": "dft", "known_error": "In our tests of r²SCAN on three strongly magnetic metals, the net moment's fall with pressure was within 12% of the measured one in two of them, but three times too small in YFe₂, and in 29 crystals whose d ln m/d ln V was 1 or more, another meta-GGA found no magnetic order in half, and typically differed by a factor of two in the rest."}, "notes": ["The remaining notes are on the crystal's structure and ground state.", "r²SCAN puts the magnetic metals Cr, Fe and Co too low in energy beside many of their compounds, so one that has been made can seem unstable, most of all where that element is among its competing phases.", "r²SCAN can give a metal moments that are too large, or that the real one lacks, and can choose the wrong order."], "values": {"log_moment_slope_with_log_volume": 0.39, "hydrostatic_bulk_modulus_GPa": 203}, "structure": {"cell": {"a": 7.497, "c": 3.507}, "sites": [["Mn", "2a", 0, 0, 0], ["Co", "8i", 0.3412, 0, 0], ["Ni", "8h", 0.3301, 0.3301, 0]], "relaxed_in": "r²SCAN", "starting_structure": "a calculated one from the Alexandria database"}, "ground_state": {"method": "r²SCAN", "program": "dft", "energy_above_hull_meV_per_atom": 77, "magnetic_order": "ferromagnetic"}, "notes_on_the_results": {"notes": ["With 2% less and more volume (steps of 0.02 in ln V), and the shape and atoms relaxed, in the same magnetic order, the pressure changes by +4.26 and −3.85 GPa, which is a bulk modulus of 203 GPa. Each 1% of volume changes a by 0.36% and c by 0.29%.", "The integral of the spin density's size, which is 1.73 μB per atom, changes by −0.78% when squeezed and by +0.78% when stretched, so d ln m/d ln V is 0.39. The net moment changes by −0.084 and +0.087 μB per formula unit."]}, "run_times": {"this_property": ["r²SCAN relaxation in a fixed cell, 7 runs (9 atoms, 1,029 k-points, spin-polarised): from 16 s (1 step) to 38 s (3 steps) on 16 vCPUs (Intel Xeon), summing to 3.1 min."]}}